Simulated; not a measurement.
{"formula": "Sc2VCo3", "space_group": "R-3m", "property": "optical response and colour of a metal", "method": {"name": "r²SCAN", "program": "dft", "known_error": "In our tests on 21 metals, its reflectance near 633 nm missed the measured one by 4 percentage points in the median, but by 19 to 28 in copper, TiN and AuAl₂, and in an earlier test by 38 in VN."}, "notes": ["The spectrum is that of independent particles, without local fields or spin–orbit coupling. The free electrons' damping isn't calculated, but taken as 0.1 eV. The transitions between bands are smeared by 0.1 eV, and their lifetimes, which would smooth peaks and dips, are left out.", "A reflectance is a flat surface's at normal incidence, and the colour is that of its mirror reflection in daylight. They and ε are means over polarisations. The film is free-standing and has that mean ε, and the sunlight is AM1.5G. The sphere is far smaller than the wavelength, and a value for a range is a mean over photon energy. The dip is the lowest clear local minimum from 390 to 750 nm, and its place is only rough.", "The lowest plasmon is taken as the first energy at which ε₁ rises through zero with an ε₂ under 2, or under 5 if that zero is sharp. The strongest peak of energy loss can lie far higher. Over 8 eV ε₁ often grazes zero, so the plasmon can be many eV wide, and another zero could have counted. Its energy hasn't been tested against measurement.", "The remaining notes are on the crystal's structure and ground state.", "r²SCAN puts the magnetic metals Cr, Fe and Co too low in energy beside many of their compounds, so one that has been made can seem unstable, most of all where that element is among its competing phases."], "values": {"unscreened_plasma_energy_of_free_electrons_eV": 4.29, "least_unscreened_plasma_energy_over_polarisations_eV": 4.01, "polarisation_of_plasmon_and_onset": "along c", "lowest_plasmon_eV": 11.59, "interband_onset_eV": null, "reflectance_percent": {"450 nm": 61, "550 nm": 58, "633 nm": 56, "650 nm": 56}, "permittivity_at_633_nm": {"ε1": 3.2, "ε2": 26}, "dip_in_reflectance": {"wavelength_nm": 610, "reflectance_percent": 55}, "interband_ε2": {"0.5 eV": 46, "0.75 eV": 36, "1 eV": 34, "1.25 eV": 36, "1.5 eV": 31, "2 eV": 25, "3 eV": 17, "5 eV": 8.8}, "colour_CIELAB": {"L*": 81, "a*": -2, "b*": -3, "C*": 3}, "sunlight_absorbed_by_an_opaque_piece_percent": 40, "daylight_through_a_10_nm_film_percent": 15, "width_of_hyperbolic_range_eV": 0.0, "absorption_of_a_small_sphere_in_water_um2_per_um3": {"400 to 700 nm": 11, "700 to 1350 nm": 4.2}, "mean_interband_ε2_from_800_to_2500_nm": 36}, "structure": {"cell": {"a": 5.08, "c": 11.064}, "sites": [["Sc", "6c", 0, 0, 0.3719], ["V", "3a", 0, 0, 0], ["Co", "9d", 0.5, 0, 0.5]], "relaxed_in": "r²SCAN", "starting_structure": "a calculated one, made by putting other elements into a structure from the Materials Project or the Crystallography Open Database and relaxing it with the learned potential PET-OMat"}, "ground_state": {"method": "r²SCAN", "program": "dft", "energy_above_hull_meV_per_atom": 43, "magnetic_order": "none"}, "notes_on_the_results": {"notes": ["The free electrons' plasma energy is 4.29 eV (4.0 across c and 4.8 along c). The plasmon is given for light polarised along c, where the crystal conducts best. That polarisation's ε₁ first rises through zero at 0.83 eV, but with an ε₂ of 37 that is too damped to count as a plasmon. The lowest zero that is sharp, or has little loss, is the plasmon at 11.59 eV.", "For light polarised along c, the ε₂ of the transitions between bands is already over 1 at 0.3 eV, the lowest energy that is looked at, so no onset is given. A clear window, in which it stays under 1 just above the plasmon, is looked for only where the plasmon lies under 5 eV.", "At 633 nm, depending on the polarisation, it reflects 54% across c and 59% along c, a contrast of 5 points.", "The absorption of a small sphere of it in water has no strong, clear peak between 0.5 and 5 eV, but rises to 60 μm² per μm³ by 5 eV. The sphere's plasmon needs ε₁ near −3.5 and a small ε₂.", "From 0.83 eV to 0.88 eV, ε₁ is negative for one polarisation and positive for another, and that is the widest of several such stretches. But to count as hyperbolic it has to be larger in size than ε₂ in both, and no such range is 0.05 eV wide. Within that stretch it comes nearest at 0.85 eV, where ε is −2.0 + 36i across c and 1.8 + 37i along c."]}, "run_times": {"this_property": ["r²SCAN single point with independent-particle optics (6 atoms, 9×9×9 k-mesh, 57 empty bands): 6.7 min on 4 vCPUs (AMD EPYC)."]}}